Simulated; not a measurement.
{"formula": "V2RuB2", "space_group": "P4/mbm", "property": "plasma frequency and Fermi velocity", "method": {"name": "r²SCAN", "program": "The DFT code and BoltzTraP2 26.3.1", "known_error": "In our tests on 28 metals, its plasma frequencies missed the measured ones by 13% in the median and were mostly too high, most of all in the magnets Fe and FeSn, at 1.7 and 2.6 times the measured."}, "notes": ["BoltzTraP2 interpolated the bands from 200 irreducible k-points. The sums over the Fermi surface are at 300 K, without spin–orbit coupling. The plasma frequency is Drude's, unscreened. All electrons are taken to have one mean free path λ, which isn't calculated. Correlations that make electrons heavier are left out.", "These are the figures of the magnetic order that is given, and can change much with that order."], "caution": "The crystal's structure or ground state is in some doubt; see the notes after the results.", "values": {"plasma_frequency_eV": 3.88, "rms_fermi_velocity_1e5_m_per_s": 2.94, "resistivity_times_mean_free_path_1e-16_ohm_m2": 10.6, "lowest_plasma_frequency_eV": 3.87, "highest_plasma_frequency_eV": 3.88, "resistivity_times_mean_free_path_along_best_axis_1e-16_ohm_m2": 10.4, "resistivity_times_mean_free_path_along_worst_axis_1e-16_ohm_m2": 10.7, "spin_polarisation_of_current_percent": -23}, "structure": {"cell": {"a": 5.736, "c": 3.02}, "sites": [["V", "4g", 0.1722, 0.6722, 0], ["Ru", "2b", 0, 0, 0.5], ["B", "4h", 0.3882, 0.8882, 0.5]], "relaxed_in": "r²SCAN", "starting_structure": "a calculated one from the Alexandria database"}, "ground_state": {"method": "r²SCAN", "program": "dft", "energy_above_hull_meV_per_atom": 61, "magnetic_order": "ferromagnetic", "kind_of_order_is_decided_in_this_method": false}, "notes_on_the_results": {"notes": ["The plasma frequency is 3.87 eV in the ab plane and 3.88 along c, with a root mean square of 3.88.", "The resistivity times λ is 10.7 × 10⁻¹⁶ Ω m² in the ab plane and 10.4 along c, with a harmonic mean of 10.6.", "The mean plasma frequency is 2.40 eV for the majority spin and 3.04 eV for the minority spin, which add in squares. In these sums the two spins have 0.34 and 0.32 states per eV and atom, with root-mean-square velocities of 2.55 and 3.29 × 10⁵ m/s. With one relaxation time, the current's spin polarisation is 23%, in favour of the minority spin.", "The remaining notes are on the crystal's structure and ground state.", "The magnetic order is undecided, since the lowest states are too close to rank with confidence. DFT often gives a metal weak moments that the real one lacks, so this one's may not be real."]}, "run_times": {"this_property": ["r²SCAN single point with band energies, 3 runs (10 atoms, 882 k-points, spin-polarised): from 15 s (bands at 200 k-points) to 39 s (bands at 320 k-points) on 16 vCPUs (Intel Xeon), summing to 74 s.", "BoltzTraP2, band interpolation and Boltzmann transport, 2 runs (10 atoms, 13 bands): 4 s (90 irreducible k-points) and 5 s (200 irreducible k-points) on 4 vCPUs (AMD EPYC).", "Together these used 20 vCPU-minutes."]}}